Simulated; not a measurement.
{"formula": "LiAcPuTe3", "space_group": "P2_1/m", "property": "magnetic ground state among collinear orders", "method": {"name": "r²SCAN+rVV10", "program": "dft", "known_error": "On compounds of Ce, Yb and the actinides in our tests, it told rightly whether a magnet has a net moment or is an antiferromagnet in 29 of 41, and gave moments to 30 of 43 that have no magnetic order."}, "notes": ["The moments are spins alone, and a site's is that within a sphere whose radius is about 0.4 of its atom's shortest bond.", "A label such as Te1 counts that element's sites, in the structure's order.", "The values with spin–orbit coupling rest on a further run, with no atom moved and the spins started along c. All the others leave it out. A small change in an actinide's spin doesn't show that the coupling matters little.", "A partly filled 5f shell has several states in r²SCAN, and a calculation can end in one that is up to 0.1 eV per atom above the lowest, with another gap and another ranking of the magnetic orders.", "The moments on plutonium are the spins alone, without the orbital moment, which opposes the spin and is usually as large or larger. The real moments on plutonium, and their order, may be quite different, or they may vanish. With five 5f electrons plutonium's real moment is about 1 μB at most, and with six it is zero, so a larger spin here doesn't mean a larger real moment.", "With spin–orbit coupling a gap in r²SCAN+rVV10 is usually too narrow, so it needn't be nearer the real one than the gap without."], "caution": "Some of these results are doubtful; see the notes after them.", "values": {"magnetic_order": "antiferromagnetic", "kind_of_order_is_decided_in_this_method": true, "net_moment_μB_per_formula_unit": 0.0, "site_moments_μB": {"Pu": [5.35, -5.35], "Te1": [0.03, -0.03]}, "with_spin_orbit": {"sizes_of_spin_moments_μB": {"Pu": 5.15}}, "without_it_on_the_same_k_points": {"sizes_of_spin_moments_μB": {"Pu": 5.35}}, "list_of_orders": [{"order": "the ground state's order (spins opposed in half of the Pu–Pu pairs at 4.46 Å, none at 7.87 Å and all at 8.27 Å)", "energy_meV_per_magnetic_atom": -24}, {"order": "spins opposed in half of the Pu–Pu pairs at 4.46 Å, none at 7.87 Å and none at 8.27 Å", "energy_meV_per_magnetic_atom": -24}, {"order": "spins opposed in none of the Pu–Pu pairs at 4.46 Å, all at 7.87 Å and all at 8.27 Å", "energy_meV_per_magnetic_atom": -22}, {"order": "spins opposed in none of the Pu–Pu pairs at 4.46 Å, all at 7.87 Å and none at 8.27 Å", "energy_meV_per_magnetic_atom": -21}, {"order": "parallel spins", "energy_meV_per_magnetic_atom": 0}]}, "structure": {"cell": {"a": 9.253, "b": 4.46, "c": 9.825, "beta": 103.56}, "sites": [["Li", "2e", 0.0882, 0.25, 0.0878], ["Ac", "2e", 0.1848, 0.25, 0.7319], ["Pu", "2e", 0.667, 0.25, 0.6598], ["Te", "2e", 0.0969, 0.25, 0.3697], ["Te", "2e", 0.5688, 0.25, 0.3251], ["Te", "2e", 0.7802, 0.25, 0.9966]], "relaxed_in": "r²SCAN+rVV10", "starting_structure": "a calculated one from the Alexandria database"}, "ground_state": {"method": "r²SCAN+rVV10", "program": "dft", "energy_above_hull_meV_per_atom": 43}, "notes_on_the_results": {"notes": ["By their coarse meshes of k-points, the list's energies can be several meV off.", "Spins are opposed in half of the Pu–Pu pairs at 4.46 Å. The spins form (101) layers 2.0 to 3.9 Å apart, two up and two down.", "This is the lowest state found from nine collinear starts. The list's distances and energies, per Pu, are from rougher runs with fewer k-points, on the structure relaxed from parallel spins. With the full k-points, and relaxed only where that promised a gain, this state lies 19.7 meV per Pu below parallel spins. Relaxing this order promised next to no gain, so its structure is the one to which the parallel start relaxed. The list leaves out further states, from −1.0 up. In the list, the state at 0 is a metal.", "In r²SCAN+rVV10, a gap as narrow as this crystal's is often half the real one, or less."]}}